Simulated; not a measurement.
{"formula": "TiCoIrGa", "space_group": "F-43m", "property": "magnetocrystalline anisotropy and orbital moments", "method": {"name": "r²SCAN with spin–orbit coupling, in the projected form, by second variation, summed by tetrahedra", "program": "dft", "known_error": "On 20 ferromagnetic metals in our tests, given their measured structures and orders, it had the measured easy direction for 16 and the anisotropy constant within a factor of two for 10, but another order can reverse its sign. r²SCAN has no unique form for spins that can tilt. On 60 random magnets with small cells, in the DFT code but with smearing, older PAW data and coarser k-meshes, the spin–orbit part in its multicollinear form, which we trust less, differed from the projected form's by a median of 21%, and had the other sign for 6. In the projected form, second variation came within 10% of self-consistent runs for 56 of the 58 of those that had both."}, "notes": ["With so heavy an element, second variation can be a third off a self-consistent result.", "The anisotropy is for 0 K, and includes the dipolar energy. We haven't tested the orbital moments against measurements.", "The remaining notes are on the crystal's structure and ground state.", "r²SCAN can give a metal moments that are too large, or that the real one lacks, and can choose the wrong order."], "structure": {"cell": {"a": 6.001}, "sites": [["Ti", "4a", 0, 0, 0], ["Co", "4c", 0.25, 0.25, 0.25], ["Ir", "4d", 0.75, 0.75, 0.75], ["Ga", "4b", 0.5, 0.5, 0.5]], "relaxed_in": "r²SCAN", "starting_structure": "a calculated one from the Open Quantum Materials Database"}, "values": {"anisotropy_constant_MJ_per_m3": 0.36, "anisotropy_energy_meV_per_magnetic_atom": 0.12, "easy_axis": "c", "direction_is_clear_of_the_k_point_error": true, "orbital_moments_μB": {"spins along c": {"Co": 0.03, "Ir": 0.021}, "spins along a": {"Co": 0.031, "Ir": 0.009}}}, "ground_state": {"method": "r²SCAN", "program": "dft", "energy_above_hull_meV_per_atom": 0, "magnetic_order": "antiferromagnetic"}, "notes_on_the_results": {"notes": ["In the calculated order, spins are opposed in 2/3 of the Co–Co pairs at 4.24 Å and in none at 6.00 Å. The real crystal's pattern can be another.", "Spin–orbit coupling is added to the collinear state by second variation. In r²SCAN the spin moments within atomic spheres are Co ±1.48, Ir ±0.08 μB.", "The easy axis is c. Spins at right angles to it, along a, cost 0.121 meV per magnetic atom more, so K = 0.359 MJ/m³, to within about 0.081 from the k-points and how they are summed. The order has less symmetry than the crystal, and this is for the domain whose spins are reversed by the shortest step along [011] and kept by that along [110].", "In meV per magnetic atom, the energy along a less that along c is made of +0.074 from spin–orbit coupling in second variation with smearing, +0.055 from removing the smearing and −0.007 from the dipolar fields between the atoms (without a sample's shape). Half the change in each element's spin–orbit energy is Ti −0.048, Co −0.012, Ir +0.180, Ga +0.007. That splits what two elements cause together equally between them, and would add up to the first part if second order were exact. Here the shares add up to +0.126, which is far from it, so they are at best a rough guide to which element causes the anisotropy.", "Orbital moments are means over a site's atoms, projected on orthogonalised (Löwdin) atomic orbitals, in second variation, and positive where parallel to the atom's spin.", "The dipolar part is summed over the spin density of the run without spin–orbit coupling. It leaves out each atom's field on itself, taking an atom to be all the points that lie nearest to it.", "In its projected form, r²SCAN sees the spin density only along the direction that is being tested, so a tilt of the spins away from that direction has no exchange field.", "By the DFT code's own check, second variation's spin–orbit part may be off even in sign, through terms of higher order in the coupling or too coarse a k-mesh.", "The finest k-mesh has 11,664 points. The directions' energies are summed on it by tetrahedra, which have no smearing but converge more slowly with the k-mesh. The density, the spin and orbital moments and the elements' shares have a Gaussian smearing of 0.1 eV. The PAW data and the cutoff, of 627 eV, are the defaults of the DFT code."]}, "run_times": {"this_property": ["r²SCAN single point (8 atoms, 432 k-points, spin-polarised): 26 s on 4 vCPUs (Intel Xeon).", "NumPy and SciPy, dipolar sum over the spin density: 3 s on 4 vCPUs (Intel Xeon).", "r²SCAN single point with force-theorem magnetic anisotropy, continued from the converged state, 2 runs (8 atoms, 432 k-points, spin-polarised): 3.9 min (3,456-point k-mesh for the non-self-consistent bands) and 11 min (11,664-point k-mesh for the non-self-consistent bands) on 4 vCPUs (Intel Xeon).", "Together these used 62 vCPU-minutes."]}}